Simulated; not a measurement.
{"formula": "SrF2", "space_group": "Fm-3m", "property": "the elastic constants, and the bulk, shear and Young's moduli, in HSE06", "method": {"name": "small strains in HSE06, starting from the crystal as relaxed in HSE06", "program": "dft", "run_in": "HSE06", "as_run": ["The DFT code strained the relaxed crystal in HSE06. Its stresses are corrected for a coarse k-mesh by runs of r²SCAN."], "in_general": "The crystal is relaxed in HSE06, with D3 dispersion if its ground state is in HSE06+D3 or has layers, chains or molecules, and strained slightly along each independent direction, in its magnetic order. Each cell's atoms are relaxed on a coarse k-mesh, and r²SCAN's change of stress on a fine one corrects for that, except in magnetic, correlated or nearly gapless insulators. The moduli are Hill's means at 0 K. The DFT code relaxes the crystal and each strained cell's atoms, and gives the stresses. Our own scripts combine them and fit the constants."}, "notes": ["The DFT code strained the relaxed crystal in HSE06. Its stresses are corrected for a coarse k-mesh by runs of r²SCAN."], "values": {"bulk_modulus_in_HSE06_in_GPa": 70, "shear_modulus_in_HSE06_in_GPa": 34, "Young's_modulus_in_HSE06_in_GPa": 89}, "structure": {"cell": {"a": 5.811}, "sites": [["Sr", "4a", 0, 0, 0], ["F", "8c", 0.25, 0.25, 0.25]], "relaxed_in": "HSE06", "starting_structure": "a measured one from the Crystallography Open Database"}, "notes_on_the_results": {"notes": ["Elastic constants in GPa (atoms relaxed under strains of about 1%): C₁₁ = 124, C₁₂ = 42.6, C₄₄ = 31.0.", "A polycrystal, by Hill's mean: bulk modulus 69.6 GPa, shear modulus 34.5 GPa, Young's modulus 88.8 GPa, Poisson's ratio 0.29.", "Held at the hybrid's lattice and not its own, and with its atoms relaxed, r²SCAN gives a bulk modulus of 70.9 GPa and a shear modulus of 35.0 GPa."]}, "run_times": {"this_calculation": ["r²SCAN relaxation in a fixed cell for the elastic constants, 3 runs (3 atoms, 7×7×7 k-mesh): from 2 s (1 step) to 5 s (3 steps) on 4 vCPUs (Intel Xeon), summing to 12 s.", "HSE06 relaxation in a fixed cell for the elastic constants, 2 runs (3 atoms, 4×4×4 k-mesh, 3 steps): 7 to 8 s each on 16 vCPUs (Intel Xeon).", "r²SCAN single point for the elastic constants, 4 runs (3 atoms): from 1 s (4×4×4 k-mesh) to 2 s (7×7×7 k-mesh) on 4 vCPUs (Intel Xeon), summing to 7 s.", "Together these used 5.3 vCPU-minutes."]}}